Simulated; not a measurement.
{"material": "amorphous Zr₈₀Mg₁₂Sr₈ oxynitride with 17% N", "nominal_atomic_percent": {"Mg": 4.51, "N": 10.61, "O": 51.79, "Sr": 3.01, "Zr": 30.09}, "how_its_cells_were_made": "The learned potential PET-MAD-S 1.6 cooled 6 melts of about 98 atoms (starting temperature 3700 to 4300 K) at 88 to 730 K/ps, with its pressure corrected to DFT's, to 45% of their starting temperature, and then to 300 K in a few ps. VASP, in r²SCAN+rVV10 without spin, then relaxed each glass's atoms and volume at 0 K. Springs kept the hot anions from pairing. So fast a quench leaves more disorder than a real glass has, and the composition may really crystallise or unmix.", "cell": "Number 1 of 6. One cell's values scatter about the glass's.", "atoms_in_the_cell": {"Mg": 4, "N": 10, "O": 50, "Sr": 3, "Zr": 29}, "structure": {"method": "A learned potential's quench, last relaxed in r²SCAN+rVV10 by our DFT code.", "cubic_cell_side_angstrom": 10.914, "positions_angstrom": {"Mg": [[0.28, 1.41, 5.4], [7.77, 4.36, 8.2], [6.57, 7.05, 7.9], [7.06, 9.63, 9.79]], "N": [[5.82, 3.48, 3.49], [4.31, 3.88, 6.3], [4.85, 9.24, 4.34], [4.29, 8.7, 1.3], [4.22, 6.42, 3.67], [9.26, 0.23, 2.52], [1.37, 2.9, 6.47], [0.95, 10.48, 4.41], [4.44, 9.62, 9.7], [6.54, 4.87, 1.27]], "O": [[6.39, 5.22, 7.07], [9.58, 4.27, 7.51], [10.48, 10.56, 0.27], [7.53, 9.86, 0.87], [1.43, 7.5, 3.89], [3.63, 6.11, 0.95], [0.34, 9.63, 7.46], [1.59, 9.99, 9.94], [3.21, 4.46, 9.76], [8.35, 6.3, 8.6], [1.63, 9.38, 1.73], [5.76, 1.26, 4.86], [1.3, 1.75, 9.3], [7.23, 10.14, 3.92], [3.08, 3.69, 3.22], [4.01, 1.05, 10.71], [6.06, 0.97, 2.2], [2.45, 8.73, 5.82], [0.32, 6.87, 6.53], [10.76, 6.99, 9.94], [1.76, 1.46, 1.33], [6.84, 7.94, 2.74], [7.13, 2.66, 7.25], [8.03, 2.48, 1.49], [6.31, 3.98, 9.55], [8.86, 10.32, 9.22], [6.56, 10.56, 7.92], [9.3, 5.45, 2.12], [4.5, 6.55, 8.52], [1.15, 6.77, 1.38], [4.39, 3.09, 1.11], [6.77, 1.12, 10.06], [0.8, 4.86, 8.85], [2.41, 7.61, 10.17], [8.23, 2.99, 4.45], [0.57, 4.95, 3.66], [7.11, 5.54, 4.44], [10.23, 1.21, 7.23], [9.48, 1.84, 9.55], [3.07, 1.45, 4.7], [3.99, 2.36, 8.57], [0.2, 2.02, 3.51], [1.36, 3.98, 0.65], [6.47, 8.2, 6.25], [6.52, 7.77, 9.85], [9.83, 8.09, 1.46], [9.74, 8.16, 4.14], [4.05, 0.05, 6.84], [3.71, 0.0, 2.61], [8.04, 0.37, 5.91]], "Sr": [[2.26, 5.46, 5.35], [8.22, 6.57, 0.16], [2.7, 8.78, 8.07]], "Zr": [[2.94, 7.51, 2.43], [10.87, 0.03, 9.01], [4.94, 0.49, 8.9], [3.14, 10.3, 0.49], [0.46, 0.25, 2.48], [4.45, 1.97, 3.24], [10.27, 6.13, 8.08], [6.28, 2.94, 0.37], [5.57, 9.84, 2.49], [8.66, 0.66, 0.37], [8.59, 9.17, 2.71], [0.14, 3.01, 8.06], [0.45, 8.77, 5.53], [4.72, 4.88, 2.3], [5.96, 7.29, 4.45], [7.81, 4.36, 2.86], [3.11, 10.31, 4.77], [3.24, 2.2, 6.59], [4.6, 7.59, 10.41], [1.23, 3.43, 2.61], [0.5, 8.54, 0.18], [10.68, 6.69, 2.95], [2.69, 2.59, 10.55], [7.63, 1.28, 3.62], [4.74, 4.52, 8.29], [8.18, 1.05, 7.83], [6.23, 10.27, 5.85], [6.35, 3.75, 5.57], [1.75, 5.7, 10.5]]}}, "density": {"method": "The volume that VASP's r²SCAN+rVV10 gave after the learned potential's quench.", "known_error": "It was 4% from the measured density (root mean square) in 45 oxide glasses and dense films.", "g_per_cm3": 5.04}, "thermal_conductivity": {"method": "Calculated by the harmonic theory of Allen and Feldman, in r²SCAN+rVV10 without spin, by our plane-wave PAW DFT code. That relaxed the cell's atoms again at its volume, to 0.003 eV/Å, and found its force constants by perturbation theory, at 500 eV and Γ. They were interpolated to 4×4×4 wavevectors, with the long-ranged forces of the Born charges. A mode's diffusivity sums its couplings to the others by the heat flux, and we gave that sum's delta function a Gaussian's standard deviation of 1.2 meV, which is four spacings of the lower half of the modes. The modes have Bose–Einstein statistics, and the structure is frozen at every temperature. Anharmonicity, the long free paths of sound waves, any electrons' heat and a film's interfaces are left out.", "known_error": "It usually reads low, and it failed its check on films. For about 55 bulk oxide glasses at room temperature, it gave a median 0.8 of the measured value, and 0.65 to 1.1 for eight in ten. About a quarter of those were measured as diffusivities, which we multiplied by our own heat capacities. For 19 oxide and nitride films the median was 0.8 too, but that range was 0.5 to 1.6, and it predicted the changes between one laboratory's films no better than assuming none. In–Zn and In–Ga–Zn oxides read 0.45 to 0.75, and no oxide of Hf or Zr could be checked. Other temperatures are nearly unchecked, and the cold values can be much lower still, as Si₃N₄'s was at 100 K.", "at_300_k_w_per_m_k": 0.881, "along_x_y_and_z_at_300_k_w_per_m_k": [0.873, 0.926, 0.843], "by_temperature_w_per_m_k": {"100 K": 0.425, "150 K": 0.604, "200 K": 0.731, "250 K": 0.819, "300 K": 0.881, "400 K": 0.955, "500 K": 0.996, "600 K": 1.02}}, "dielectric_response": {"method": "Perturbation theory in r²SCAN+rVV10 by our DFT code, on a shifted 2×2×2 mesh, with the ions' part from the harmonic modes at Γ. One soft mode can dominate that part in a cell.", "known_error": "These weren't themselves checked against measurements. In 356 oxide cells both constants were a median 2% above those of a method in VASP, whose static constant erred by about 25% against measured oxides. That one was 1.6 to 1.8 times too high for five of nine films with much La or Zr, and only 0.4 to 0.6 of the four highest measured constants, those of Nb₂O₅, SrTa₂O₆, LaLuO₃ and a bismuth borate.", "electronic_dielectric_constant": 4.72, "static_dielectric_constant": 21.3, "mean_born_charges_e": {"Mg": 2.22, "N": -3.11, "O": -2.51, "Sr": 2.53, "Zr": 4.84}}, "notes_on_the_results": {"remarks": ["1 of the 6 melts showed Bragg peaks at first, and ended amorphous only when cooled again, faster."]}, "run_times": ["r²SCAN+rVV10 relaxation, perturbation theory with a field and Allen–Feldman sums in our DFT code (96 atoms): 529 s on 16 vCPUs (AMD EPYC)."]}